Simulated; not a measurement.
{"formula": "Y2FeRuSi2", "space_group": "P-4m2", "property": "a calculation that gave no result", "of": {"calculation": "the spins' linear response", "settings": {"transition": "Curie", "functional": "r2SCAN"}}, "method": {"name": "the spins' linear response, for the crystal as relaxed in r²SCAN", "program": "dft"}, "notes": ["The remaining notes are on the crystal's structure and ground state.", "r²SCAN puts the magnetic metals Cr, Fe and Co too low in energy beside many of their compounds, so one that has been made can seem unstable, most of all where that element is among its competing phases.", "r²SCAN can give a metal moments that are too large, or that the real one lacks, and can choose the wrong order."], "caution": "The crystal's structure or ground state is in some doubt; see the notes after the results.", "structure": {"cell": {"a": 3.965, "c": 7.079}, "sites": [["Y", "2g", 0, 0.5, 0.3324], ["Fe", "1a", 0, 0, 0], ["Ru", "1b", 0.5, 0.5, 0], ["Si", "2g", 0, 0.5, 0.7984]], "relaxed_in": "r²SCAN", "starting_structure": "a calculated one from the Open Quantum Materials Database"}, "ground_state": {"method": "r²SCAN", "program": "dft", "energy_above_hull_meV_per_atom": 72, "magnetic_order": "ferrimagnetic"}, "notes_on_the_results": {"notes": ["The calculation in r²SCAN gave no ordering temperature. The response couldn't be completed, as happens where a moment dies on the finer mesh or the state is unstable, so there are no values.", "The remaining notes are on the crystal's structure and ground state.", "In its magnetic order, a distortion shifts atoms by up to 0.04 Å, which is averaged out in the structure that is given."]}, "run_times": {"this_calculation": ["r²SCAN single point (12 atoms, 64 k-points, spin-polarised, light settings): 21 s on 4 vCPUs (AMD EPYC).", "r²SCAN single point with exchange couplings, stopped by an error (12 atoms, 480 k-points, spin-polarised): 28 min on 16 vCPUs (AMD EPYC).", "Together these used 7.5 vCPU-hours."]}}